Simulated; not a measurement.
{"formula": "Cs2RhBr6", "space_group": "Fm-3m", "property": "magnetic ground state among collinear orders", "method": {"name": "r²SCAN+rVV10", "program": "dft", "known_error": "On oxides and halides that come out as metals without a U in our tests, it told rightly whether a magnet has a net moment or is an antiferromagnet in 25 of 44, and gave moments to 32 of 38 that have no magnetic order. Its competing phases and elements may have used any of our builds. Put on one zero, their energies agreed within 0.13 meV per atom in nine of ten, but about one magnetic run in fifty ended in another state."}, "notes": ["The moments are spins alone, and a site's is that within a sphere whose radius is about 0.4 of its atom's shortest bond. That holds only a third to three quarters of a 4d or 5d ion's spin.", "Without a U, r²SCAN+rVV10 can turn an insulating oxide or halide with moments into a metal.", "r²SCAN+rVV10 can give a metal moments that are too large, or that the real one lacks, and can choose the wrong order."], "caution": "Some of these results are doubtful; see the notes after them.", "structure": {"cell": {"a": 10.533}, "sites": [["Cs", "8c", 0.25, 0.25, 0.25], ["Rh", "4a", 0, 0, 0], ["Br", "24e", 0.2361, 0, 0]], "relaxed_in": "r²SCAN+rVV10", "starting_structure": "a calculated one, made by putting other elements into a structure from the Materials Project or the Crystallography Open Database and relaxing it with the learned potential PET-OMat"}, "values": {"magnetic_order": "ferromagnetic", "kind_of_order_is_decided_in_this_method": false, "net_moment_μB_per_formula_unit": 1.0, "magnetisation_T": 0.04, "site_moments_μB": {"Rh": 0.59, "Br": 0.04}, "spin_polarisation_at_fermi_level_percent": -98, "whole_band_gap_of_the_insulating_spin_eV": 1.45, "list_of_orders": [{"order": "parallel spins", "energy_meV_per_magnetic_atom": 0}, {"order": "spins opposed in half of the Rh–Rh pairs at 7.43 Å", "energy_meV_per_magnetic_atom": 0.1}, {"order": "spins opposed in 1/3 of the Rh–Rh pairs at 7.43 Å", "energy_meV_per_magnetic_atom": 13.3}, {"order": "spins opposed in 2/3 of the Rh–Rh pairs at 7.43 Å", "energy_meV_per_magnetic_atom": 30}]}, "ground_state": {"method": "r²SCAN+rVV10", "program": "dft", "energy_above_hull_meV_per_atom": 20}, "notes_on_the_results": {"notes": ["Opposed spins lay about as low or lower in the rougher runs, and that order may not have been relaxed in the structure by which parallel spins then gained, so the kind of order isn't decided.", "By their coarse meshes of k-points, the list's energies can be several meV off.", "The polarisation is averaged over about 0.1 eV, and is negative since it favours the minority spin.", "This is the lowest state found from nine collinear starts. The list's distances and energies, per Rh, are from rougher runs with fewer k-points, on the structure to which parallel spins first relaxed. With the two compared states relaxed and with the full k-points, the best other state lies 4.2 meV per Rh higher. The list leaves out the state without moments, which lies at +73.", "Parallel spins gain 5.0 meV per Rh on leaving the crystal's symmetry, under which the electrons share a degenerate level's orbitals equally. That comes from filling some of those orbitals rather than others, together with the distortion, and mostly from the filling if the atoms hardly move.", "A distortion to a lower symmetry strains the crystal by up to 0.3% and shifts atoms by up to 0.02 Å, which is averaged out in the structure that is given.", "It is a half-metal, with its gap in the majority spin.", "The ground state leaves out spin–orbit coupling, which is strong on Rh, and can change or remove the moments, and with them the order and any gap."]}}